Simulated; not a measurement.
{"formula": "PdSe2Br", "space_group": "P2/m", "property": "relaxed structure and formation energy", "method": {"name": "r²SCAN", "program": "dft", "known_error": "On compounds other than oxides and halides in our tests, it missed measured formation enthalpies by 0.06 eV per atom and volumes by 1.6% on average. Its competing phases and elements may have used any of our builds. Put on one zero, their energies agreed within 0.13 meV per atom in nine of ten, but about one magnetic run in fifty ended in another state."}, "notes": ["A learned potential took the relaxation's first steps, and DFT finished it. No distortion of lower symmetry was looked for, except any that an order of spins or orbitals brings, so the crystal may be unstable against one.", "The hull is built from a list of measured and predicted phases of these elements, in the same method. Most of those were relaxed by a learned potential and then loosely by DFT, which in a few left the potential's cell as it was.", "In our tests the cohesive energies of 22 transition metals missed by 0.4 eV per atom on average, and a compound carries its elements' errors in proportion.", "The states at the Fermi level are averaged over about 0.1 eV.", "Our list of phases has no other structure of this formula, so none was compared."], "values": {"formation_energy_eV_per_atom": -0.326, "energy_above_hull_meV_per_atom": 0, "cohesive_energy_eV_per_atom": 2.95, "band_gap_eV": 0.0, "states_at_fermi_level_per_eV_per_atom": 0.18, "unenhanced_sommerfeld_coefficient_mJ_per_K2_per_mol_of_atoms": 0.44, "density_g_per_cm3": 6.18, "volume_Å3_per_atom": 23.14, "magnetic_order": "none", "dimensions_of_bonding": 3, "is_polar": false, "nearest_neighbours_Å": {"Se–Se": 2.35, "Pd–Se": 2.52, "Pd–Br": 2.69}, "neighbours": {"Pd": "4 Se at 2.52 Å and 2 Br at 2.69 Å [PdSe₄Br₂ octahedron, angles 83 to 97°]", "Se": "1 Se at 2.35 Å and 2 Pd at 2.52 Å", "Br": "2 Pd at 2.69 Å (180° apart)"}, "shortest_distances_of_other_pairs_Å": {"Pd–Pd": 3.78}, "lowest_mixture_of_other_formulas": [{"formula": "PdSeBr", "space_group": "P4_2/mmc", "share_of_atoms": 0.562, "formation_energy_eV_per_atom": -0.416, "structure_is_from": "OQMD"}, {"formula": "PdSe8Br2", "space_group": "Pbca", "share_of_atoms": 0.344, "formation_energy_eV_per_atom": -0.158, "structure_is_by_analogy": true}, {"formula": "PdSe2", "space_group": "Pbca", "share_of_atoms": 0.094, "formation_energy_eV_per_atom": -0.325, "structure_is_from": "the Materials Project"}], "energy_above_that_mixture_meV_per_atom": -7}, "structure": {"cell": {"a": 4.737, "b": 3.775, "c": 5.388, "beta": 106.15}, "sites": [["Pd", "1a", 0, 0, 0], ["Se", "2n", 0.3587, 0.5, 0.148], ["Br", "1c", 0, 0, 0.5]], "relaxed_in": "r²SCAN", "before_relaxation": {"source": "a calculated one from the Open Quantum Materials Database", "space_group": "P2/m", "cell": {"a": 4.732, "b": 3.826, "c": 5.425, "beta": 105.87}, "sites": [["Pd", "1a", 0, 0, 0], ["Se", "2n", 0.3557, 0.5, 0.1481], ["Br", "1c", 0, 0, 0.5]]}}, "notes_on_the_results": {"notes": ["Through its 4 Se and 2 Br, Pd shares edges with 2 Pd, and corners with 2 Pd (Pd–Br–Pd 180°).", "The formation energy is relative to fcc Pd (ferromagnetic in r²SCAN, unlike the real metal; the moments lower that metal by about 10 meV per Pd atom), trigonal Se and solid Br₂.", "The relaxed crystal is itself among the listed phases, one from OQMD.", "No lower state came from starting with parallel spins."]}, "run_times": {"relaxation_and_ground_state": ["The learned potential PET-MAD, first guess at the structure, which DFT may not use (4 atoms): 13 s on 4 vCPUs (AMD EPYC).", "r²SCAN single point, 4 runs (4 atoms): from 9 s (100 k-points, spin-polarised) to 19 s (350 k-points, spin-polarised, light settings) on 4 vCPUs (Intel Xeon), summing to 54 s.", "r²SCAN relaxation, 2 runs (4 atoms): 13 s (420 k-points, 5 steps) and 48 s (2,288 k-points, 7 steps) on 16 vCPUs (Intel Xeon).", "r²SCAN single point with band energies (4 atoms, 480 k-points, bands at 626 k-points): 5 s on 16 vCPUs (AMD EPYC).", "Together these used 22 vCPU-minutes."]}}